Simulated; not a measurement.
{"formula": "Ba3ThSe7", "space_group": "Imm2", "property": "Seebeck coefficient against doping and temperature", "of": {"carriers": "electrons"}, "method": {"name": "Boltzmann equation at a constant relaxation time, on r²SCAN's bands with spin–orbit coupling and without rVV10", "program": "The DFT code and BoltzTraP2 26.3.1", "known_error": "In our only tests with gaps over 1 eV in r²SCAN, on three oxides and TiCoSb, whose gaps reach 2.2 eV, it fell short of all 14 measured coefficients, typically by a third."}, "notes": ["BoltzTraP2 interpolated the bands from 307 k-points that symmetry leaves distinct, and misses further points near the edges by about 1 meV.", "Each mass is that of one parabolic band with as many electrons and the same conductivity or Seebeck coefficient. Those are of the electrons alone, and count the undoped crystal's own among them.", "While one sign of carrier conducts, the coefficient depends on how the relaxation time changes with energy, and not on its length. The second set of values has scattering in proportion to the density of states, which in doped crystals missed measurements by more, nearly always falling short, and sometimes had the wrong sign.", "The highest power factor is sought among the dopings of 10¹⁷ to 10²¹ per cm³ that give the coefficient the carriers' own sign, and leave the Fermi level within 0.5 eV of the gap.", "Doping only moves the Fermi level in the static crystal's bands, which is crude at 10²¹ per cm³. Phonon drag and polarons are left out, and whether the crystal can be so doped or so heated isn't calculated.", "The remaining notes are on the crystal's structure and ground state.", "The gap in r²SCAN+rVV10 is typically 20 to 30% too narrow, by our tests."], "caution": "Some of these results are doubtful; see the notes after them.", "structure": {"cell": {"a": 5.825, "b": 12.484, "c": 9.534}, "sites": [["Ba", "2a", 0, 0, 0], ["Ba", "4d", 0, 0.2605, 0.2917], ["Th", "2b", 0, 0.5, 0.9072], ["Se", "2a", 0, 0, 0.3493], ["Se", "4c", 0.2955, 0, 0.699], ["Se", "4d", 0, 0.2664, 0.9479], ["Se", "4d", 0, 0.4046, 0.6113]], "relaxed_in": "r²SCAN+rVV10", "starting_structure": "a calculated one from the Materials Project"}, "values": {"net_doping_per_cm3": [1e+18, 1e+19, 1e+20, 1e+21], "seebeck_coefficient_microvolt_per_K": {"300 K": [-532, -334, -142, -18], "600 K": [-600, -402, -206, -36], "900 K": [-623, -438, -241, -49]}, "seebeck_coefficient_with_scattering_by_density_of_states_microvolt_per_K": {"300 K": [-514, -316, -126, -38], "600 K": [-585, -387, -193, -63], "900 K": [-629, -438, -244, -75]}, "seebeck_coefficient_by_axis_microvolt_per_K": {"a": {"300 K": [-535, -337, -144, -19], "600 K": [-605, -407, -211, -38], "900 K": [-634, -444, -246, -51]}, "b": {"300 K": [-457, -260, -80, -1], "600 K": [-533, -336, -146, -28], "900 K": [721, -306, -192, -153]}, "c": {"300 K": [-517, -319, -121, 35], "600 K": [-561, -362, -160, 55], "900 K": [-566, -381, -179, 48]}}, "conductivity_over_relaxation_time_1e18_per_ohm_m_s": {"300 K": [0.069, 0.69, 6.8, 54], "600 K": [0.065, 0.65, 6.4, 54], "900 K": [0.066, 0.62, 6.1, 53]}, "conductivity_over_relaxation_time_by_axis_1e18_per_ohm_m_s": {"a": {"300 K": [0.18, 1.8, 18, 160], "600 K": [0.17, 1.7, 17, 160], "900 K": [0.18, 1.7, 17, 160]}, "b": {"300 K": [0.00032, 0.003, 0.018, 0.038], "600 K": [0.00017, 0.0017, 0.013, 0.042], "900 K": [0.00073, 0.0013, 0.01, 0.055]}, "c": {"300 K": [0.028, 0.28, 2.6, 3.2], "600 K": [0.022, 0.22, 1.9, 3.3], "900 K": [0.018, 0.16, 1.5, 3.2]}}, "undoped_seebeck_coefficient_microvolt_per_K": {"600 K": -812, "900 K": -615}, "undoped_seebeck_coefficient_with_scattering_by_density_of_states_microvolt_per_K": {"600 K": -977, "900 K": -720}, "undoped_seebeck_coefficient_by_axis_microvolt_per_K": {"a": {"600 K": -990, "900 K": -711}, "b": {"600 K": 1188, "900 K": 855}, "c": {"600 K": -851, "900 K": -541}}, "undoped_conductivity_over_relaxation_time_1e18_per_ohm_m_s": {"600 K": 0.00022, "900 K": 0.017}, "undoped_conductivity_over_relaxation_time_by_axis_1e18_per_ohm_m_s": {"a": {"600 K": 0.00053, "900 K": 0.043}, "b": {"600 K": 4.9e-05, "900 K": 0.0026}, "c": {"600 K": 7e-05, "900 K": 0.0045}}, "undoped_carriers_of_each_sign_per_cm3": {"600 K": 2900000000000000.0, "900 K": 2.5e+17}, "fermi_level_above_the_conduction_band_bottom_eV": {"300 K": [-0.1, -0.04, 0.04, 0.31], "600 K": [-0.25, -0.13, 0.0, 0.32], "900 K": [-0.41, -0.23, -0.04, 0.32]}, "conductivity_mass_in_electron_masses": {"300 K": [0.41, 0.41, 0.42, 0.52], "600 K": [0.43, 0.43, 0.44, 0.52], "900 K": [0.45, 0.45, 0.46, 0.53]}, "seebeck_mass_in_electron_masses": {"300 K": [1.4, 1.3, 1.2, 0.6], "600 K": [1.1, 1.1, 1.1, 0.6], "900 K": [1.0, 1.0, 0.98, 0.55]}, "highest_power_factor_over_relaxation_time_1e10_W_per_m_K2_s": {"300 K": 14, "600 K": 29, "900 K": 40}, "doping_at_that_power_factor_per_cm3": {"300 K": 8e+19, "600 K": 2e+20, "900 K": 2e+20}, "seebeck_coefficient_at_that_power_factor_microvolt_per_K": {"300 K": -163, "600 K": -166, "900 K": -173}, "gap_of_these_bands_eV": 1.16}, "ground_state": {"method": "r²SCAN+rVV10", "program": "dft", "energy_above_hull_meV_per_atom": 0, "magnetic_order": "none"}, "notes_on_the_results": {"notes": ["The undoped crystal's own electrons and holes change the coefficient by 10 μV/K or more up to 10¹⁸ per cm³ at 900 K, and the second set's often at heavier doping and lower temperature too. Those values hang on the gap, and on giving electrons and holes the same relaxation time. r²SCAN usually makes a gap too narrow. HSE06 gives these bands a gap of 1.72 eV.", "The bands have a gap of 1.16 eV, against a gap of 1.20 eV without spin–orbit coupling. r²SCAN puts empty f bands too low and filled ones too high, so these results would be unreliable if the narrow f bands of Th lay near a band edge, which this calculation doesn't tell.", "Within 0.3 eV of their bottom, the conduction bands have minima at the zone-boundary point k = (0.5, 0.5, 0) (one valley). Here k is in the reciprocal axes of the conventional cell. Valleys with a barrier of under 15 meV between them count as one.", "The undoped values hang on the gap, and the coefficient above all on the assumption that electrons and holes have the same relaxation time. At 600 K they hold only for a perfect crystal, since a real one's defects can outnumber so few carriers. At 600 K the coefficient can be tens of μV/K off, since the sums count no state over 18 kT from the Fermi level. At 300 K the gap is too wide for the sums to give them.", "The values without an axis are for grains of all orientations side by side. It can conduct under 5% as well along b and along c as it does at best, so the coefficient there is of little use, and a few carriers of the other sign can set it."]}, "run_times": {"this_property": ["r²SCAN single point, 2 runs (11 atoms): 19 s (32 k-points) and 47 s (135 k-points) on 4 vCPUs (AMD EPYC).", "r²SCAN single point with band energies (11 atoms, 32 k-points, bands at 57 k-points): 13 s on 16 vCPUs (AMD EPYC).", "r²SCAN single point with band energies (11 atoms, 32 k-points, bands at 28 k-points): 32 s on 4 vCPUs (AMD EPYC).", "r²SCAN+SOC single point with band energies, 3 runs (11 atoms, 32 k-points): from 27 s (bands at 30 k-points) to 2.3 min (bands at 205 k-points) on 16 vCPUs (AMD EPYC), summing to 4.0 min.", "BoltzTraP2, band interpolation and Boltzmann transport (11 atoms, 20 bands, 307 irreducible k-points): 4 s on 4 vCPUs (Intel Xeon).", "BoltzTraP2, band interpolation and search for valleys (11 atoms, 20 bands, 307 irreducible k-points): 2 s on 4 vCPUs (Intel Xeon).", "Together these used 75 vCPU-minutes."]}}